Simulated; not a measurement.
{"formula": "TiNiSb", "space_group": "F-43m", "property": "Raman spectrum", "method": {"name": "harmonic modes at Γ, from force constants by displacements in r²SCAN", "program": "The DFT code, with our own scripts for the modes and their symmetries", "known_error": "In our tests on 8 metals, half of 23 measured Raman lines were met within 2.1%, but three were 13 to 15% off."}, "notes": ["Only a few kinds of bond are examined in naming a mode's motion, so it may also stretch others.", "The lines' areas aren't calculated.", "The magnetic order has less symmetry than the atoms, and the modes are averaged over its domains, so any splitting that it causes is left out.", "Scattering by magnons is left out.", "The k-points can move a metal's low modes far: in our tests a denser mesh raised one by half in one metal, and made a large imaginary one real in another.", "The values leave out spin–orbit coupling."], "caution": "Some of these results are doubtful; see the notes after them.", "values": {"lines_allowed_by_symmetry": 2, "strongest_line_cm-1": null, "strongest_line_percent_of_area": null, "strongest_line_efficiency_1e-9_per_cm_per_sr": null, "total_efficiency_1e-9_per_cm_per_sr": null, "lines": [{"frequency_cm-1": 211, "symmetry": "T2", "kinetic_energy_and_motion": "Sb 45%, Ni 42%; stretches Ni–Sb"}, {"frequency_cm-1": 227, "symmetry": "T2", "kinetic_energy_and_motion": "Ti 66%, Ni 32%"}], "optical_modes_by_where_symmetry_allows_them": {"Raman and infrared": "2T2"}}, "structure": {"cell": {"a": 5.917}, "sites": [["Ti", "4a", 0, 0, 0], ["Ni", "4c", 0.25, 0.25, 0.25], ["Sb", "4b", 0.5, 0.5, 0.5]], "relaxed_in": "r²SCAN", "starting_structure": "a measured one from the Crystallography Open Database"}, "ground_state": {"method": "r²SCAN", "program": "dft", "energy_above_hull_meV_per_atom": 52, "magnetic_order": "antiferromagnetic"}, "notes_on_the_results": {"notes": ["In r²SCAN the crystal has no gap, so any laser would be in resonance.", "A separate calculation of its harmonic spectrum, by frozen waves, found no imaginary mode at its own wavevectors.", "The remaining notes are on the crystal's structure and ground state.", "Learned potentials relaxed some other structures of this formula and put them higher, and DFT didn't calculate them, so one may still be lower.", "DFT often gives a metal weak moments that the real one lacks, so this one's may not be real."]}, "run_times": {"this_property": ["r²SCAN finite-difference Γ-point phonons with their ground state (6 atoms, 864 k-points, spin-polarised): 6.6 min on 16 vCPUs (AMD EPYC)."]}}